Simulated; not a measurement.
{"formula": "Ca5LaGa6", "space_group": "Cmmm", "property": "electric field gradients and quadrupole couplings", "method": {"name": "r²SCAN", "program": "dft", "known_error": "In our tests on 74 crystals, 83 quadrupole couplings of various elements lay typically 10% from the measured ones, and within 25% four times in five, though small ones can be far off."}, "notes": ["The gradients are for atoms at rest. Vzz is the tensor's principal value of largest size. A coupling is the size of eQVzz/h, for the isotope's tabulated quadrupole moment Q (Stone, IAEA, INDC(NDS)-0833, 2021). A site's number counts its element's sites in the structure's order."], "caution": "Some of these results are doubtful; see the notes after them.", "structure": {"cell": {"a": 5.206, "b": 15.616, "c": 7.321}, "sites": [["Ca", "2a", 0, 0, 0], ["Ca", "4i", 0, 0.3354, 0], ["Ca", "4j", 0, 0.3291, 0.5], ["La", "2d", 0, 0, 0.5], ["Ga", "4l", 0, 0.5, 0.2448], ["Ga", "8n", 0, 0.1679, 0.2392]], "relaxed_in": "r²SCAN", "starting_structure": "a calculated one from the Alexandria database"}, "values": {"sites": {"Ca1": {"Vzz_1e21_V_per_m2": null}, "Ca2": {"Vzz_1e21_V_per_m2": 0.51, "asymmetry": 0.19, "isotope": "43Ca", "quadrupole_coupling_size_MHz": 0.506, "highest_NQR_line_MHz": 0.108}, "Ca3": {"Vzz_1e21_V_per_m2": -0.15, "asymmetry": 0.65, "isotope": "43Ca", "quadrupole_coupling_size_MHz": 0.152, "highest_NQR_line_MHz": 0.031}, "La": {"Vzz_1e21_V_per_m2": -1.64, "asymmetry": 0.45, "isotope": "139La", "quadrupole_coupling_size_MHz": 8.17, "highest_NQR_line_MHz": 1.71}, "Ga1": {"Vzz_1e21_V_per_m2": -1.31, "asymmetry": 0.95, "Vzz_axis": "along a", "isotope": "69Ga", "quadrupole_coupling_size_MHz": 5.41, "highest_NQR_line_MHz": 3.08}, "Ga2": {"Vzz_1e21_V_per_m2": -0.75, "asymmetry": 0.4, "Vzz_axis": "at 83° to its shortest bond (to Ca)", "isotope": "69Ga", "quadrupole_coupling_size_MHz": 3.08, "highest_NQR_line_MHz": 1.58}}}, "ground_state": {"method": "r²SCAN", "program": "dft", "energy_above_hull_meV_per_atom": 74, "magnetic_order": "none"}, "notes_on_the_results": {"notes": ["In 10²¹ V/m², Vzz comes out as +0.15 (asymmetry 0.97) at Ca1. That isn't given as a value, since it changes much with the k-points.", "At Ga1, a coarser mesh of k-points changes the gradient by 8%.", "At Ga2, a coarser mesh of k-points changes the gradient by 14%.", "By Löwdin's projections, Ga1's p orbital along the axis of Vzz holds 0.75 electrons, and the two across it 0.75 each on average; Ga2's p orbital along the axis of Vzz holds 0.76 electrons, and the two across it 0.77 each on average. These counts move charge from anions to cations, so they compare only between sites with like neighbours, and to about 0.03 electron. In our tests an imbalance of under 0.2 electron followed the gradient poorly.", "At Ca2, Ca3 and La, a coarser mesh of k-points may change the gradient by up to a quarter, or by 0.04 × 10²¹ V/m² where it is small.", "Where the asymmetry is near 1, Vzz's sign and axis say little."]}, "run_times": {"this_property": ["r²SCAN single point with electric field gradients, 2 runs (12 atoms): 11 s (320 k-points) and 20 s (576 k-points) on 16 vCPUs (AMD EPYC).", "r²SCAN single point (12 atoms, 320 k-points): 15 s on 16 vCPUs (AMD EPYC).", "Together these used 12 vCPU-minutes."]}}